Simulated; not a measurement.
{"formula": "La4Ce3AcN8", "space_group": "R-3m", "property": "orbital make-up of the electronic states", "method": {"name": "r²SCAN, with Löwdin's projections of the states", "program": "our DFT code", "known_error": "In our tests on 61 crystals, our DFT code and VASP agreed within 0.05 eV on a centre and 1 point on a share nine times in ten, but another choice of orbitals often changes a share by 10 to 60% of itself, and typically moves a centre by 0.1 eV, or by 0.3 for an early metal's d and 0.7 for a metal's p."}, "notes": ["Our DFT code projects the states on free atoms' orbitals, made orthogonal by Löwdin's method, and our own script averages over energy, so counts and shares are approximate.", "A shell's centre is the mean energy of the middle 80% of its filled states, over all its element's atoms, and its marks are the means around their 10% and 90% points. Its count includes its share of the bonds, so a formally empty shell has one too.", "What a shell has below the lowest energy that is counted, as in the 2s bands of N, O and F, is left out, so its count can be short.", "Energies are from the Fermi level, and states are counted down to −12 eV. A shell may have gaps between its marks, so its centre is a mean and needn't be a level. Weight in a distant band can pull a mark far out, and the centre too.", "Densities of states are of both spins, and are converged to about 5%, except beside narrow peaks and in dips. Those at the Fermi level are averaged over about 0.1 eV, so beside a steep edge they take in its tail.", "Most metals' empty p shells aren't projected on, so their neighbours' counts and shares take in part of that weight.", "The d shells of La, Ce and Ac are wide enough to take in part of the neighbours' states, so their weight in the filled states and at the Fermi level can be too high.", "The f shell of La is empty in the free atom, so its count is mixed in from other states, and its weight in the filled states and at the Fermi level depends much on the projection.", "The f shell of Ac is empty in the free atom, so its count is mixed in from other states, and its weight in the filled states and at the Fermi level depends much on the projection.", "These states are calculated without spin–orbit coupling, which would split Ce 4f.", "The remaining notes are on the crystal's structure and ground state.", "r²SCAN leaves the 4f electron of trivalent Ce at the Fermi level, which can make an insulator a metal. A partly filled 4f shell has several states in r²SCAN, and a calculation can end in one that is up to 0.1 eV per atom above the lowest.", "r²SCAN can give a metal moments that are too large, or that the real one lacks, and can choose the wrong order."], "caution": "The crystal's structure or ground state is in some doubt; see the notes after the results.", "structure": {"cell": {"a": 7.411, "c": 18.164}, "sites": [["La", "3a", 0, 0, 0], ["La", "9e", 0.5, 0, 0], ["Ce", "9d", 0.5, 0, 0.5], ["Ac", "3b", 0, 0, 0.5], ["N", "6c", 0, 0, 0.2455], ["N", "18h", 0.16, 0.84, 0.0867]], "relaxed_in": "r²SCAN", "starting_structure": "a calculated one from the Alexandria database"}, "values": {"filled_shells": {"La 5d": {"electrons_per_atom": 1.4, "centre_eV": -2.41, "lower_mark_eV": -3.5, "upper_mark_eV": -0.7}, "La 4f": {"electrons_per_atom": 0.2, "centre_eV": -2.16, "lower_mark_eV": -3.2, "upper_mark_eV": -1.1}, "Ce 5d": {"electrons_per_atom": 1.6, "centre_eV": -2.55, "lower_mark_eV": -3.5, "upper_mark_eV": -1.0}, "Ce 4f": {"electrons_per_atom": 1.0, "centre_eV": -0.91, "lower_mark_eV": -2.6, "upper_mark_eV": -0.1}, "Ac 6d": {"electrons_per_atom": 1.4, "centre_eV": -2.44, "lower_mark_eV": -3.5, "upper_mark_eV": -1.0}, "Ac 5f": {"electrons_per_atom": 0.4, "centre_eV": -2.4, "lower_mark_eV": -7.5, "upper_mark_eV": -1.2}, "N 2p": {"electrons_per_atom": 3.9, "centre_eV": -2.36, "lower_mark_eV": -3.3, "upper_mark_eV": -1.4}}, "states_at_the_fermi_level_per_eV_per_atom": 0.58, "mean_states_per_eV_per_atom_in_ranges_from_the_fermi_level": {"−1.5 to 0 eV": 0.31, "−0.3 to 0 eV": 0.5, "0 to 0.3 eV": 0.44, "0 to 1.5 eV": 1.55}, "shares_at_the_fermi_level_percent": {"Ce 4f": 72, "La 5d": 13, "Ce 5d": 7, "N 2p": 3, "Ac 6d": 2, "La 4f": 1, "Ac 5f": 1}, "states_at_the_fermi_level_per_eV_per_atom_of_its_element": {"La 5d": 0.31, "La 4f": 0.031, "Ce 5d": 0.21, "Ce 4f": 2.25, "Ac 6d": 0.2, "Ac 5f": 0.048, "N 2p": 0.036}}, "ground_state": {"method": "r²SCAN", "program": "our DFT code", "energy_above_hull_meV_per_atom": 28, "magnetic_order": "antiferromagnetic", "kind_of_order_is_decided_in_this_method": false}, "notes_on_the_results": {"notes": ["Within 1.5 eV of the Fermi level the density of states, per eV and atom and averaged over about 0.1 eV, is highest (3.94) at +1.25 eV. It stays above half of that from +0.98 to +1.43 eV. Within 1.5 eV of the Fermi level it is lowest (0.041) at −0.70 eV.", "The remaining notes are on the crystal's structure and ground state.", "The magnetic order is undecided, since the lowest states are too close to rank with confidence."]}, "run_times": {"this_property": ["Our DFT code, r²SCAN single point with density of states (32 atoms, 6×6×6 k-mesh, 11×11×11 k-mesh for the density of states, spin-polarised): 6.7 min on 16 vCPUs (Intel Xeon)."]}}